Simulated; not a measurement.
{"formula": "Ti4C3N", "space_group": "Pm-3m", "property": "plasma frequency and Fermi velocity", "method": {"name": "r²SCAN", "program": "The DFT code and BoltzTraP2 26.3.1", "known_error": "In our tests on 28 metals, its plasma frequencies missed the measured ones by 13% in the median and were mostly too high, most of all in the magnets Fe and FeSn, at 1.7 and 2.6 times the measured."}, "notes": ["BoltzTraP2 interpolated the bands from 110 irreducible k-points. The sums over the Fermi surface are at 300 K, without spin–orbit coupling. The plasma frequency is Drude's, unscreened. All electrons are taken to have one mean free path λ, which isn't calculated. Correlations that make electrons heavier are left out."], "structure": {"cell": {"a": 4.301}, "sites": [["Ti", "1a", 0, 0, 0], ["Ti", "3c", 0, 0.5, 0.5], ["C", "3d", 0.5, 0, 0], ["N", "1b", 0.5, 0.5, 0.5]], "relaxed_in": "r²SCAN", "starting_structure": "a calculated one from the Alexandria database"}, "values": {"plasma_frequency_eV": 4.81, "rms_fermi_velocity_1e5_m_per_s": 6.49, "resistivity_times_mean_free_path_1e-16_ohm_m2": 13.9}, "ground_state": {"method": "r²SCAN", "program": "dft", "energy_above_hull_meV_per_atom": 0, "magnetic_order": "none"}, "run_times": {"this_property": ["r²SCAN single point with band energies, 3 runs (8 atoms, 9×9×9 k-mesh): from 6 s (bands at 56 k-points) to 20 s (bands at 320 k-points) on 4 vCPUs (AMD EPYC), summing to 33 s.", "BoltzTraP2, band interpolation and Boltzmann transport, 2 runs (8 atoms, 6 bands): 8 s (56 irreducible k-points) and 8 s (110 irreducible k-points) on 4 vCPUs (AMD EPYC).", "Together these used 3.3 vCPU-minutes."]}}